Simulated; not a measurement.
{"formula": "Hf3FeSn", "space_group": "P2_1/m", "property": "altermagnetism and spin splitting", "method": {"name": "r²SCAN", "program": "dft", "known_error": "Its classing of a given order agreed with a second analysis for all 137 antiferromagnets in our tests, so it is as sure as the calculated order and structure."}, "notes": ["The values leave out spin–orbit coupling.", "The remaining notes are on the crystal's structure and ground state.", "r²SCAN puts the magnetic metals Cr, Fe and Co too low in energy beside many of their compounds, so one that has been made can seem unstable, most of all where that element is among its competing phases.", "r²SCAN can give a metal moments that are too large, or that the real one lacks, and can choose the wrong order."], "caution": "The crystal's structure or ground state is in some doubt; see the notes after the results.", "values": {"is_altermagnet": false, "largest_spin_moment_within_a_sphere_μB": 1.44}, "structure": {"cell": {"a": 7.611, "b": 3.836, "c": 7.63, "beta": 114.94}, "sites": [["Hf", "2e", 0.0356, 0.25, 0.2091], ["Hf", "2e", 0.3281, 0.25, 0.9072], ["Hf", "2e", 0.6665, 0.25, 0.4097], ["Fe", "2e", 0.0724, 0.25, 0.5664], ["Sn", "2e", 0.6712, 0.25, 0.8009]], "relaxed_in": "r²SCAN", "starting_structure": "a calculated one from the Alexandria database"}, "ground_state": {"method": "r²SCAN", "program": "dft", "energy_above_hull_meV_per_atom": 127, "magnetic_order": "antiferromagnetic", "kind_of_order_is_decided_in_this_method": false}, "notes_on_the_results": {"notes": ["In the calculated order, spins are parallel out to 7.26 Å, and opposed in all of the Fe–Fe pairs at 7.32 Å and in all at 7.40 Å. The real crystal's pattern can be another.", "It isn't an altermagnet, since a translation takes one spin's atoms to the other's, which makes the two spins' bands the same at every k-point. None of the orders that were searched is one.", "The remaining notes are on the crystal's structure and ground state.", "The magnetic order is undecided, since the lowest states are too close to rank with confidence."]}}